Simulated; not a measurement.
{"formula": "Mg4PtSi2", "space_group": "R-3m", "property": "band gap", "method": {"name": "HSE06, without phonons or spin–orbit coupling", "program": "dft", "known_error": "In our tests HSE06 closed several narrow gaps, of up to 0.3 eV, and an optical one of 0.75 eV. A zero can also be false where the real crystal has a lower symmetry."}, "structure": {"cell": {"a": 4.397, "c": 25.255}, "sites": [["Mg", "6c", 0, 0, 0.2023], ["Mg", "6c", 0, 0, 0.3769], ["Pt", "3a", 0, 0, 0], ["Si", "6c", 0, 0, 0.0938]], "relaxed_in": "r²SCAN", "starting_structure": "a calculated one from the Alexandria database"}, "values": {"band_gap_eV": 0.0, "band_gap_with_spin_orbit_eV": null}, "ground_state": {"method": "r²SCAN", "program": "dft", "energy_above_hull_meV_per_atom": 106, "band_gap_eV": 0.0, "band_gap_with_spin_orbit_eV": 0.0, "magnetic_order": "none"}, "notes_on_the_results": {"notes": ["HSE06 with spin–orbit coupling wasn't run, since so plain a metal would have no gap with it either."]}, "run_times": {"this_property": ["HSE06 single point with band energies (7 atoms, 108 k-points, bands at 6 k-points): 13 s on 16 vCPUs (AMD EPYC)."]}}